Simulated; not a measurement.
{"title": "On bare rutile SnO₂(110), BF₃ hands one F to one Sn atom, while the rest of it bonds to an O atom", "sort": "barrier of a ligand's transfer to an oxide", "process": "A model of a step in thermal atomic layer etching. Materials and reagents are varied systematically, so this pair needn't be a known or workable etch.", "equation": "O* + BF₃ → O–BF₂* + F*", "notation": "A star marks what is bound to the surface. Each gas is the one written molecule, though some would condense or form dimers, as those of Al and Ga do strongly.", "surface": "bare rutile SnO₂(110). The reacting atom is one of the top Sn atoms, chosen for its low coordination. It starts with 5 O as neighbours. Only paths that hand the ligand to that atom were searched.", "series": [{"series": "On oxides, BF₃ hands one F to a metal atom, while the rest of it bonds to an O atom", "what_changes": "the surface", "here": "bare rutile SnO₂(110)"}, {"series": "On the (110) face of a rutile dioxide, BF₃ hands one F to a metal atom, while the rest of it bonds to an O atom", "what_changes": "the compound", "here": "SnO₂"}, {"series": "On bare rutile SnO₂(110), a reagent hands one F to one Sn atom, while the rest of it bonds to an O atom", "what_changes": "the reagent", "here": "BF₃"}], "method": {"slab": "The slab was cut from the bulk crystal, with 4 trilayers, of which the lowest 2 are held. Its back is bare and relaxed. For this record DFT relaxed all but the 72 held atoms of the slab's 144 (Sn₄₈O₉₆), in a periodic cell of 11.71 by 11.71 Å at 70° (1.29 nm²) that is 27.5 Å high.", "dft": "Plane-wave PAW DFT, with a cutoff of 570 eV (around which the plane waves fade out), the Γ point alone, Gaussian smearing of 0.02 eV and a dipole correction. Each gas is one molecule in a box, at the same cutoff. Structures were converged on r²SCAN+rVV10's own forces, to 0.03 eV/Å unless a doubt says otherwise, by our optimiser, in which a learned potential only chooses the next point. Each energy is then a single point with a search for lower electronic states, magnetic ones included. The values in HSE06-D3(BJ), rev-vdW-DF2, RPBE and ωB97M-V are such single points on r²SCAN+rVV10's structures, and not those methods' own minima or saddles. RPBE has no dispersion term, so can put a state that dispersion binds, as it does a large adsorbed molecule, far too high.", "search": "Paths were searched with the potential PET-MAD (PET-MAD-S 1.6, learned from r²SCAN without spin), with D3(BJ) added. From 24 choices of reacting atoms it relaxed 191 poses with the bonds half made, tried to climb from 8 of them to saddles, and drove the bonds from 20 other starts, and found 23 paths, repeats included. The choices were of these sorts: B goes to a bridging O that isn't bonded to that Sn atom; B goes to a bridging O of the same Sn atom. 3 of the lowest paths were then tried in the DFT run that was kept. The record gives one that runs downhill from the gas if there is one, and otherwise the lowest, preferring those without side reactions. A lower path, or another reaction altogether, may exist. The chosen path began with the reagent's centre already on the anion, so DFT also sought the way there, by drawing that bond apart.", "warnings": "The optimiser's points go through the program's interface for dynamics, which can warn of a trajectory's energy whenever the search jumps to an unrelated structure. A real change of electronic state at a given structure shows against its single point, and is then listed as a doubt."}, "known_errors": ["This sort of step hasn't been checked against measurements on surfaces.", "A search with twice the effort and another seed led DFT to a highest saddle or a product over 0.1 eV lower in 8 of 28 repeated cases (by up to 1.19 eV), and to another sort of outcome in 3. On bare oxides alone, it found a lower one in 4 of 7. A finer k-mesh changed 14 cases' energies by 0.003 eV on average (0.4% of their mean size), and by at most 0.01.", "Molecules and crystals passed our check of the changes between like cases, against measured or tabulated enthalpies, which include the vibrations that these energies lack. r²SCAN+rVV10's mean errors, with their shares of the enthalpies' mean size, were 0.17 eV (5%) for 19 sublimations of halides, 0.10 eV (9%) for 13 gaseous dimers and adducts, 0.31 eV (33%) for 9 gas reactions that each exchange two to four F for Cl (half of it from InF₃ alone) and 0.33 eV (35%) for 4 reactions that form gaseous acetylacetonates. In the first two groups its values mostly lie above the enthalpies. On r²SCAN+rVV10's structures the four shares were 4, 8, 50 and 52% in HSE06-D3(BJ); 11, 10, 39 and 46% in rev-vdW-DF2; 43, 42, 41 and 53% in RPBE; 4, 5, 35 and 24% in ωB97M-V.", "Energies are electronic ones, extrapolated to no smearing, with no zero-point, thermal or entropy terms and no spin–orbit coupling. They hold for this slab and coverage, and the slab's size wasn't varied for this case.", "Products in which the halogen has also taken the site of one of the surface's O weren't sought, so the series leave out the few that turned up. "], "doubts": ["Binding on this face changes with the number of layers. On the bare slab, split water is bound about 0.1 eV (6%) more weakly than with five or six.", "Some of these results are doubtful; see the notes after them."], "reacting_bonds": {"site_and_mechanism": "B goes to a bridging O that isn't bonded to that Sn atom", "bonds_to_form": ["F146–Sn116", "B145–O140"], "bonds_to_break": ["B145–F146"]}, "outcome": "No saddle was found on this path, and the barrier is unknown. The path's start and end are nearly one structure, at -2.02 eV from the reactants apart, and the way there wasn't calculated.", "values": [{"quantity": "barrier", "definition": "No saddle was found, in r²SCAN+rVV10. The other methods didn't test that.", "eV": null}, {"quantity": "reaction energy", "definition": "The energy of the path's end less that of the reactants apart. It's negative where the step releases energy. The product is the minimum in which this path ends, and may not be the lowest.", "eV": null, "withheld_because": ["The path's end isn't the equation's product, since B145–F146 formed again as it relaxed."]}, {"quantity": "reaction energy to the lowest product found", "definition": "The same equation's energy, to a product that DFT relaxed from a given start, which came from a separate calculation of this gas's adsorption anywhere on this face. No path to that product is given. This case's series take this value. Its route or site: B goes to a bridging O that isn't bonded to that Sn atom. In it Sn116 is bonded to F146, O127, O128, O104, O133 and O134; O140 is bonded to B145, Sn122 and Sn121; B145 is bonded to F147, F148 and O140; F146 is bonded to Sn116.", "eV": {"r²SCAN+rVV10": -2.04, "HSE06-D3(BJ)": -1.89, "rev-vdW-DF2": -1.62, "RPBE": -0.91, "ωB97M-V": -2.08}, "agreement": "The slab's 4 methods with dispersion agree on the sign, and span 0.46 eV, or 23% of r²SCAN+rVV10's value. RPBE, without dispersion, has the same sign as r²SCAN+rVV10."}], "notes": ["DFT also converged a saddle of a proposed path, at -1.80 eV from the reactants apart, which isn't on the path that is given.", "DFT's first path began at -2.02 eV from the reactants apart in r²SCAN+rVV10, had no saddle, and left the barrier unknown. It then tried the proposed paths that have saddles. That gave a path whose saddles and end reach -0.95 eV, and whose reaction energy is -1.82 eV. It may have had no saddle, or a higher start. It was less sound or not clearly better, so this record gives the first. The first's reaction energy is -2.02 eV."], "states": {"about": "All of these are r²SCAN+rVV10's, unless a key names another method. An atom's number is its place in the cell, and a bonded neighbour is any atom within about 1.3 times the sum of the covalent radii, which at a saddle can be a mere contact. Stiff vibrations are the harmonic ones above 1300 cm⁻¹, of the atoms around the reacting bonds alone. A slab's gap and edges are those of the whole thin slab at its k-points, surface states and underside included, so they aren't the material's own. Where a molecule has no bound empty level, its LUMO is a state of its box. The dipole is the whole cell's, and is positive where its positive end is on top.", "in_order": [{"state": "the surface before the step", "is": "a minimum", "bonded_neighbours_Å": {"Sn116": "O104 1.98, O127 2.05, O128 2.05, O134 2.05, O133 2.05", "O140": "Sn121 1.98, Sn122 1.98"}, "bader_charges_e": {"Sn116": 2.53, "O140": -1.22}, "gap_eV": {"r²SCAN+rVV10": 1.44, "HSE06-D3(BJ)": 2.43}, "band_edges_from_the_vacuum_eV": {"r²SCAN+rVV10": {"highest_filled": -7.84, "lowest_empty": -6.4}, "HSE06-D3(BJ)": {"highest_filled": -8.65, "lowest_empty": -6.22}}, "dipole_e_Å": -0.02}, {"state": "the arriving gas", "is": "a molecule of BF₃", "lengths_Å": {"B145–F146": 1.31}, "stiff_vibrations_per_cm": [1461, 1462], "bonded_neighbours_Å": {"B145": "F147 1.31, F146 1.31, F148 1.31", "F146": "B145 1.31"}, "bader_charges_e": {"B145": 2.51, "F146": -0.83}, "homo_lumo_gap_eV": {"r²SCAN+rVV10": 10.21, "HSE06-D3(BJ)": 11.24}}, {"state": "the path's end", "is": "a minimum", "lengths_Å": {"F146–Sn116": 2.03, "B145–O140": 1.44, "B145–F146": 1.75}, "stiff_vibrations_per_cm": [1370], "bonded_neighbours_Å": {"Sn116": "F146 2.03, O104 2.06, O127 2.06, O128 2.06, O134 2.08, O133 2.08", "O140": "B145 1.44, Sn121 2.10, Sn122 2.10", "B145": "F148 1.33, F147 1.33, F146 1.75, O140 1.44", "F146": "B145 1.75, Sn116 2.03"}, "bader_charges_e": {"Sn116": 2.64, "O140": -1.45, "B145": 2.49, "F146": -0.77, "sum over the atoms from the gas": 0.02}, "gap_eV": {"r²SCAN+rVV10": 1.47, "HSE06-D3(BJ)": 2.47}, "dipole_e_Å": -0.34}]}, "structures": {"about": "Positions in Å of the reacting groups and the atoms that hold them, with the vacuum along +z. The minima and saddles are r²SCAN+rVV10's. The slab is periodic in its plane, so two bonded atoms may be printed a cell apart.", "the path's end": "O104 12.39 4.60 15.39; Sn116 12.44 4.53 17.44; Sn121 12.96 0.88 17.61; Sn122 15.69 2.79 17.61; O127 10.39 4.65 17.63; O128 13.04 6.50 17.63; O133 11.80 2.56 17.36; O134 14.51 4.46 17.36; O140 14.18 2.05 18.86; B145 13.69 2.75 20.03; F146 12.76 4.08 19.39; F147 12.74 2.10 20.70; F148 14.62 3.42 20.70"}, "notes_on_the_results": {"doubts": ["In the lowest product the gas's B is still only 2.3 Å from the F that it has handed over, and that state lies barely below the path's end."]}, "run_times": ["search for a molecule's low forms with the learned potential OrbMol-v2 (4 atoms): 14 s on 8 vCPUs (AMD EPYC).", "search for the step's paths with the learned potential PET-MAD and D3(BJ) (148 atoms): 4,984 s on 16 vCPUs (AMD EPYC).", "r²SCAN+rVV10 relaxation, with the learned potential PET-MAD choosing the steps, 8 runs (144 to 148 atoms): 42 to 190 s each on 16 vCPUs (AMD EPYC, AMD EPYC 9755, Intel Xeon).", "r²SCAN+rVV10 single point, with a search for lower electronic states, 12 runs (144 to 148 atoms): 81 to 325 s each on 16 vCPUs (AMD EPYC, AMD EPYC 9755, Intel Xeon, Intel Xeon 6975P-C).", "r²SCAN+rVV10 relaxation of a molecule in the DFT code, with the learned potential PET-MAD choosing the steps (4 atoms): 31 s on 8 vCPUs (AMD EPYC).", "r²SCAN+rVV10 single point of a molecule in the DFT code, with a search for lower electronic states (4 atoms): 25 s on 8 vCPUs (AMD EPYC).", "r²SCAN+rVV10 search for saddles and their ends in the DFT code, with the learned potential PET-MAD choosing the steps, 4 runs (148 atoms): 806 to 2,665 s each on 16 vCPUs (Intel Xeon).", "search for the lowest product with the learned potential PET-MAD and D3(BJ) (148 atoms): 927 s on 16 vCPUs (AMD EPYC).", "rev-vdW-DF2 single point, with a search for lower electronic states, 4 runs (144 to 148 atoms): 69 to 250 s each on 16 vCPUs (AMD EPYC, AMD EPYC 9755, Intel Xeon).", "RPBE single point, with a search for lower electronic states, 4 runs (144 to 148 atoms): 64 to 103 s each on 16 vCPUs (AMD EPYC, AMD EPYC 9755, Intel Xeon, Intel Xeon 6975P-C).", "HSE06-D3(BJ) single point, with a search for lower electronic states, 4 runs (144 to 148 atoms): 15 to 23 s each on one H100.", "ωB97M-V single point, with a search for lower electronic states, 4 runs (144 to 148 atoms): 28 to 41 s each on one H100.", "rev-vdW-DF2 single point of a molecule in the DFT code, with a search for lower electronic states (4 atoms): 20 s on 8 vCPUs (AMD EPYC).", "RPBE single point of a molecule in the DFT code, with a search for lower electronic states (4 atoms): 12 s on 8 vCPUs (AMD EPYC).", "HSE06-D3(BJ) single point of a molecule in the DFT code, with a search for lower electronic states (4 atoms): 18 s on 8 vCPUs (AMD EPYC).", "ωB97M-V single point of a molecule in the DFT code, with a search for lower electronic states (4 atoms): 55 s on 8 vCPUs (AMD EPYC).", "r²SCAN+rVV10 force constants by finite differences in the DFT code, 6 runs (144 to 148 atoms): 461 to 1,725 s each on 16 vCPUs (AMD EPYC, AMD EPYC 9755, Intel Xeon).", "r²SCAN+rVV10 force constants by finite differences in the DFT code (4 atoms): 104 s on 8 vCPUs (AMD EPYC).", "rev-vdW-DF2 single points on 3 structures in the DFT code, with a search for lower electronic states (148 atoms): 301 s on 16 vCPUs (Intel Xeon).", "RPBE single points on 3 structures in the DFT code, with a search for lower electronic states (148 atoms): 126 s on 16 vCPUs (AMD EPYC).", "HSE06-D3(BJ) single points on 3 structures in the DFT code, with a search for lower electronic states (148 atoms): 54 s on one H100.", "ωB97M-V single points on 3 structures in the DFT code, with a search for lower electronic states (148 atoms): 107 s on one H100."]}